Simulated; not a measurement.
{"series": "Core levels after a step on α-cristobalite SiO₂(101) with 4.9 single silanols per nm²: Hf(NEtMe)₄ loses one NEtMe after another, the first as it arrives from the gas", "what_changes": "the number of ligands already lost", "about": "These values are gathered from the members' own records, and the series may have further members that aren't given here. A pair of members is compared in the methods that have both. The methods disagree on it if two put it in opposite orders, each by more than any stated margin, and it's otherwise too close to tell if one is within that margin. Signs are counted likewise. A percentage is null where the mean size is within the margin. Agreement between methods doesn't show that they're right.", "quantities": [{"quantity": "Hf 4f7/2 binding energy from the clean face's vacuum level, in eV", "methods_and_checks": ["Plane-wave PAW DFT in VASP 6.6.1, as the difference of total energies with and without a core hole, corrected on a surface for the hole's periodic images. Each functional takes the same structure, which r²SCAN+rVV10 in our DFT code relaxed, mostly from a learned potential's proposal. Each element's binding energies are tied to one measured line, so the functionals' agreement on their size shows little, and it's their changes between members that test them. The runs have a frozen core, and on our test molecules r²SCAN's 2p shifts of Al, Si, P and S were on average 6 to 7% larger than all-electron PySCF's, by up to 0.6 eV, and some metals' were off by as large a share or more. A small shift whose initial- and final-state parts nearly cancel can be off by a larger one. A member with unlike atoms of an element gives the sort that its note names. Unless the quantity names an element, that atom can be of another element from one member to the next, as the one that binds comes first. Outside metals each face has its own zero, its vacuum level, so a change of binding energy between faces includes that of their potentials, and spectra wouldn't show it as it stands. Members can differ in their site and coverage, and their own records have the known errors."], "members": [{"member": "0", "note": "4f7/2 of Hf in C9H24HfN3, bonded to 3 N, and to 2 O of the surface; its own record has a doubt; its sort is unchecked against measurements", "r²SCAN": 20.91, "HSE06": 20.92, "PBEsol": 20.6}, {"member": "1", "note": "4f7/2 of Hf in C6H16HfN2, bonded to 2 N, and to 2 O of the surface; its sort is unchecked against measurements", "r²SCAN": 21.77, "HSE06": 21.78, "PBEsol": 21.46}], "agreement": {"margin": 0.1, "all methods": {"on_each_member's_sign": {"agree": 2, "disagree": 0}, "on_each_pair's_order": {"agree": 1, "disagree": 0}}, "HSE06 against r²SCAN": {"on_each_member's_sign": {"agree": 2, "disagree": 0}, "on_each_pair's_order": {"agree": 1, "disagree": 0}, "mean_difference": 0.01, "mean_absolute_difference_as_percent_of_the_mean_size": 0.0, "mean_absolute_difference_in_changes_between_members_as_percent_of_their_mean_size": 0.0}, "PBEsol against r²SCAN": {"on_each_member's_sign": {"agree": 2, "disagree": 0}, "on_each_pair's_order": {"agree": 1, "disagree": 0}, "mean_difference": -0.31, "mean_absolute_difference_as_percent_of_the_mean_size": 1.5, "mean_absolute_difference_in_changes_between_members_as_percent_of_their_mean_size": 0.0}}}, {"quantity": "N 1s binding energy from the clean face's vacuum level, in eV", "methods_and_checks": ["Plane-wave PAW DFT in VASP 6.6.1, as the difference of total energies with and without a core hole, corrected on a surface for the hole's periodic images. Each functional takes the same structure, which r²SCAN+rVV10 in our DFT code relaxed, mostly from a learned potential's proposal. Each element's binding energies are tied to one measured line, so the functionals' agreement on their size shows little, and it's their changes between members that test them. The runs have a frozen core, and on our test molecules r²SCAN's 2p shifts of Al, Si, P and S were on average 6 to 7% larger than all-electron PySCF's, by up to 0.6 eV, and some metals' were off by as large a share or more. A small shift whose initial- and final-state parts nearly cancel can be off by a larger one. A member with unlike atoms of an element gives the sort that its note names. Unless the quantity names an element, that atom can be of another element from one member to the next, as the one that binds comes first. Outside metals each face has its own zero, its vacuum level, so a change of binding energy between faces includes that of their potentials, and spectra wouldn't show it as it stands. Members can differ in their site and coverage, and their own records have the known errors."], "members": [{"member": "0", "note": "1s of N in C9H24HfN3, bonded to 2 C and Hf; its own record has a doubt; its sort is unchecked against measurements", "r²SCAN": 402.93, "HSE06": 402.99, "PBEsol": 403.12}, {"member": "1", "note": "1s of N in C6H16HfN2, bonded to 2 C and Hf; its sort is unchecked against measurements", "r²SCAN": 403.38, "HSE06": 403.44, "PBEsol": 403.54}], "agreement": {"margin": 0.1, "all methods": {"on_each_member's_sign": {"agree": 2, "disagree": 0}, "on_each_pair's_order": {"agree": 1, "disagree": 0}}, "HSE06 against r²SCAN": {"on_each_member's_sign": {"agree": 2, "disagree": 0}, "on_each_pair's_order": {"agree": 1, "disagree": 0}, "mean_difference": 0.06, "mean_absolute_difference_as_percent_of_the_mean_size": 0.0, "mean_absolute_difference_in_changes_between_members_as_percent_of_their_mean_size": 0.0}, "PBEsol against r²SCAN": {"on_each_member's_sign": {"agree": 2, "disagree": 0}, "on_each_pair's_order": {"agree": 1, "disagree": 0}, "mean_difference": 0.175, "mean_absolute_difference_as_percent_of_the_mean_size": 0.0, "mean_absolute_difference_in_changes_between_members_as_percent_of_their_mean_size": 6.7}}}, {"quantity": "C 1s binding energy from the clean face's vacuum level, in eV", "methods_and_checks": ["Plane-wave PAW DFT in VASP 6.6.1, as the difference of total energies with and without a core hole, corrected on a surface for the hole's periodic images. Each functional takes the same structure, which r²SCAN+rVV10 in our DFT code relaxed, mostly from a learned potential's proposal. Each element's binding energies are tied to one measured line, so the functionals' agreement on their size shows little, and it's their changes between members that test them. The runs have a frozen core, and on our test molecules r²SCAN's 2p shifts of Al, Si, P and S were on average 6 to 7% larger than all-electron PySCF's, by up to 0.6 eV, and some metals' were off by as large a share or more. A small shift whose initial- and final-state parts nearly cancel can be off by a larger one. A member with unlike atoms of an element gives the sort that its note names. Unless the quantity names an element, that atom can be of another element from one member to the next, as the one that binds comes first. Outside metals each face has its own zero, its vacuum level, so a change of binding energy between faces includes that of their potentials, and spectra wouldn't show it as it stands. Members can differ in their site and coverage, and their own records have the known errors."], "members": [{"member": "0", "note": "1s of C in C9H24HfN3, bonded to 3 H and N; its own record has a doubt; its sort is unchecked against measurements", "r²SCAN": 290.55, "HSE06": 290.58, "PBEsol": 290.49}, {"member": "1", "note": "1s of C in C6H16HfN2, bonded to 2 H, N and C; its sort is unchecked against measurements", "r²SCAN": 291.16, "HSE06": 291.2, "PBEsol": 291.16}], "agreement": {"margin": 0.1, "all methods": {"on_each_member's_sign": {"agree": 2, "disagree": 0}, "on_each_pair's_order": {"agree": 1, "disagree": 0}}, "HSE06 against r²SCAN": {"on_each_member's_sign": {"agree": 2, "disagree": 0}, "on_each_pair's_order": {"agree": 1, "disagree": 0}, "mean_difference": 0.035, "mean_absolute_difference_as_percent_of_the_mean_size": 0.0, "mean_absolute_difference_in_changes_between_members_as_percent_of_their_mean_size": 1.6}, "PBEsol against r²SCAN": {"on_each_member's_sign": {"agree": 2, "disagree": 0}, "on_each_pair's_order": {"agree": 1, "disagree": 0}, "mean_difference": -0.03, "mean_absolute_difference_as_percent_of_the_mean_size": 0.0, "mean_absolute_difference_in_changes_between_members_as_percent_of_their_mean_size": 9.8}}}, {"quantity": "shift from the substrate's own line, of a surface atom that the species has changed, in eV", "methods_and_checks": ["Plane-wave PAW DFT in VASP 6.6.1, as the difference of total energies with and without a core hole, corrected on a surface for the hole's periodic images. Each functional takes the same structure, which r²SCAN+rVV10 in our DFT code relaxed, mostly from a learned potential's proposal. Each element's binding energies are tied to one measured line, so the functionals' agreement on their size shows little, and it's their changes between members that test them. The runs have a frozen core, and on our test molecules r²SCAN's 2p shifts of Al, Si, P and S were on average 6 to 7% larger than all-electron PySCF's, by up to 0.6 eV, and some metals' were off by as large a share or more. A small shift whose initial- and final-state parts nearly cancel can be off by a larger one. A member with unlike atoms of an element gives the sort that its note names. Unless the quantity names an element, that atom can be of another element from one member to the next, as the one that binds comes first. Outside metals each face has its own zero, its vacuum level, so a change of binding energy between faces includes that of their potentials, and spectra wouldn't show it as it stands. Members can differ in their site and coverage, and their own records have the known errors."], "members": [{"member": "0", "note": "1s of surface O bonded to Si, and to Hf of the species; its own record has a doubt; its sort is unchecked against measurements", "r²SCAN": -1.64, "HSE06": -1.64, "PBEsol": -1.58}, {"member": "1", "note": "1s of surface O bonded to Si, and to Hf of the species; its sort is unchecked against measurements", "r²SCAN": -1.01, "HSE06": -0.99, "PBEsol": -0.94}], "agreement": {"margin": 0.1, "all methods": {"on_each_member's_sign": {"agree": 2, "disagree": 0}, "on_each_pair's_order": {"agree": 1, "disagree": 0}}, "HSE06 against r²SCAN": {"on_each_member's_sign": {"agree": 2, "disagree": 0}, "on_each_pair's_order": {"agree": 1, "disagree": 0}, "mean_difference": 0.01, "mean_absolute_difference_as_percent_of_the_mean_size": 0.8, "mean_absolute_difference_in_changes_between_members_as_percent_of_their_mean_size": 3.2}, "PBEsol against r²SCAN": {"on_each_member's_sign": {"agree": 2, "disagree": 0}, "on_each_pair's_order": {"agree": 1, "disagree": 0}, "mean_difference": 0.065, "mean_absolute_difference_as_percent_of_the_mean_size": 4.9, "mean_absolute_difference_in_changes_between_members_as_percent_of_their_mean_size": 1.6}}}]}